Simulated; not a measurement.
{"formula": "Sc3Co2IrSn3", "space_group": "P-62m", "property": "Bader charges", "method": {"name": "r²SCAN, with Bader's analysis of the density", "program": "our DFT code", "known_error": "In our tests on over 100 crystals, our DFT code's and VASP's mean charges of an element differed by 0.01 e in the median, and by about 0.3 e at most, in perchlorates, where our DFT code's match a calculation with all the electrons."}, "notes": ["Sites are numbered by element in the order of the structure's list, and are given only where an element's atoms differ by 0.05 e or more.", "A range is over the atoms of one site, which the magnetic order or its distortion makes unlike.", "A Bader charge is not an oxidation state: in a salt it's usually smaller, and in an alloy it also counts how the atoms share the space.", "Our own script averages the atoms' charges, and gives any maximum of the density on a bond between two like atoms of a non-metal or metalloid to those atoms.", "Electrons between the atoms, as in an electride, count as an atom's unless the density has a maximum there.", "The values leave out spin–orbit coupling.", "The remaining notes are on the crystal's structure and ground state.", "r²SCAN puts the magnetic metals Cr, Fe and Co too low in energy beside many of their compounds, so one that has been made can seem unstable, most of all where that element is among its competing phases.", "r²SCAN can give a metal moments that are too large, or that the real one lacks, and can choose the wrong order."], "caution": "The crystal's structure or ground state is in some doubt; see the notes after the results.", "values": {"mean_charges_e": {"Sc": 1.53, "Co": -1.04, "Ir": -1.61, "Sn": -0.3}, "charges_of_unlike_sites_e": {"Sn": {"from": -0.32, "to": -0.26}}, "mean_basin_volumes_Å3": {"Sc": 11.5, "Co": 20.4, "Ir": 22.7, "Sn": 22.7}}, "structure": {"cell": {"a": 7.327, "c": 3.571}, "sites": [["Sc", "3f", 0.3896, 0, 0], ["Co", "2d", "1/3", "2/3", 0.5], ["Ir", "1a", 0, 0, 0], ["Sn", "3g", 0.7205, 0, 0.5]], "relaxed_in": "r²SCAN", "starting_structure": "a calculated one from the Open Quantum Materials Database"}, "ground_state": {"method": "r²SCAN", "program": "our DFT code", "energy_above_hull_meV_per_atom": 72, "magnetic_order": "antiferromagnetic"}, "notes_on_the_results": {"notes": ["The remaining notes are on the crystal's structure and ground state.", "In its magnetic order, a distortion strains the crystal by up to 0.9% and shifts atoms by up to 0.06 Å, which is averaged out in the structure that is given."]}, "run_times": {"this_property": ["Our DFT code, r²SCAN single point with Bader charges (18 atoms, 336 k-points, spin-polarised): 79 s on 16 vCPUs (AMD EPYC)."]}}